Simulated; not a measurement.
{"formula": "Y6PtAs2S3", "space_group": "C2/m", "property": "electric field gradients and quadrupole couplings", "method": {"name": "r²SCAN", "program": "dft", "known_error": "In our tests on 74 crystals, 83 quadrupole couplings of various elements lay typically 10% from the measured ones, and within 25% four times in five, though small ones can be far off."}, "notes": ["The gradients are for atoms at rest. Vzz is the tensor's principal value of largest size. A coupling is the size of eQVzz/h, for the isotope's tabulated quadrupole moment Q (Stone, IAEA, INDC(NDS)-0833, 2021). A site's number counts its element's sites in the structure's order.", "Spin–orbit coupling is left out, which can move the gradients at and beside Pt. In our tests it moved some heavy elements' by next to nothing, and Bi's in Bi₂Se₃ by over half."], "values": {"sites": {"Y1": {"Vzz_1e21_V_per_m2": -2.12, "asymmetry": 0.05}, "Y2": {"Vzz_1e21_V_per_m2": 0.6, "asymmetry": 0.27}, "Y3": {"Vzz_1e21_V_per_m2": -0.89, "asymmetry": 0.64}, "Pt": {"Vzz_1e21_V_per_m2": null}, "As": {"Vzz_1e21_V_per_m2": 1.57, "asymmetry": 0.76, "Vzz_axis": "at 54° to its shortest bond (to Y)", "isotope": "75As", "quadrupole_coupling_size_MHz": 11.8, "highest_NQR_line_MHz": 6.45}, "S1": {"Vzz_1e21_V_per_m2": -1.52, "asymmetry": 0.28, "isotope": "33S", "quadrupole_coupling_size_MHz": 2.55, "highest_NQR_line_MHz": 1.29}, "S2": {"Vzz_1e21_V_per_m2": -1.39, "asymmetry": 0.29, "isotope": "33S", "quadrupole_coupling_size_MHz": 2.34, "highest_NQR_line_MHz": 1.19}}}, "structure": {"cell": {"a": 17.603, "b": 3.995, "c": 8.078, "beta": 103.7}, "sites": [["Y", "4i", 0.1661, 0, 0.0816], ["Y", "4i", 0.1674, 0, 0.5825], ["Y", "4i", 0.4983, 0, 0.2454], ["Pt", "2a", 0, 0, 0], ["As", "4i", 0.3339, 0, 0.6669], ["S", "2c", 0, 0, 0.5], ["S", "4i", 0.3299, 0, 0.1678]], "relaxed_in": "r²SCAN", "starting_structure": "a calculated one from the Alexandria database"}, "ground_state": {"method": "r²SCAN", "program": "dft", "energy_above_hull_meV_per_atom": 41, "magnetic_order": "none"}, "notes_on_the_results": {"notes": ["In 10²¹ V/m², Vzz comes out as −24.1 (asymmetry 0.04) at Pt. That isn't given as a value, since it's what is left of large parts that cancel, on which our codes have disagreed.", "By Löwdin's projections, As's p orbital along the axis of Vzz holds 1.36 electrons, and the two across it 1.35 each on average. These counts move charge from anions to cations, so they compare only between sites with like neighbours, and to about 0.03 electron. In our tests an imbalance of under 0.2 electron followed the gradient poorly.", "At Y1, Y2, Y3, S1 and S2, a coarser mesh of k-points may change the gradient by up to a quarter, or by 0.04 × 10²¹ V/m² where it is small."]}, "run_times": {"this_property": ["r²SCAN single point with electric field gradients, 2 runs (12 atoms): 15 s (405 k-points) and 24 s (756 k-points) on 16 vCPUs (AMD EPYC).", "r²SCAN single point (12 atoms, 405 k-points): 19 s on 16 vCPUs (AMD EPYC).", "Together these used 15 vCPU-minutes."]}}